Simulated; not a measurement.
{"formula": "Y2Au2GeSi", "space_group": "P-6m2", "property": "optical response and colour of a metal", "method": {"name": "r²SCAN", "program": "dft", "known_error": "In our tests on 21 metals, its reflectance near 633 nm missed the measured one by 4 percentage points in the median, but by 19 to 28 in copper, TiN and AuAl₂, and in an earlier test by 38 in VN."}, "notes": ["The spectrum is that of independent particles, without local fields or spin–orbit coupling. The free electrons' damping isn't calculated, but taken as 0.1 eV. The transitions between bands are smeared by 0.1 eV, and their lifetimes, which would smooth peaks and dips, are left out.", "A reflectance is a flat surface's at normal incidence, and the colour is that of its mirror reflection in daylight. They and ε are means over polarisations. The film is free-standing and has that mean ε, and the sunlight is AM1.5G. The sphere is far smaller than the wavelength, and a value for a range is a mean over photon energy.", "r²SCAN puts the filled d bands of Au too high, so any transitions from them begin too low, in a true metal by some tenths of an eV.", "The lowest plasmon is taken as the first energy at which ε₁ rises through zero with an ε₂ under 2, or under 5 if that zero is sharp. The strongest peak of energy loss can lie far higher. Over 8 eV ε₁ often grazes zero, so the plasmon can be many eV wide, and another zero could have counted. Its energy hasn't been tested against measurement."], "values": {"unscreened_plasma_energy_of_free_electrons_eV": 3.15, "least_unscreened_plasma_energy_over_polarisations_eV": 2.88, "polarisation_of_plasmon_and_onset": "across c", "lowest_plasmon_eV": 14.23, "interband_onset_eV": null, "reflectance_percent": {"450 nm": 39, "550 nm": 49, "633 nm": 54, "650 nm": 55}, "permittivity_at_633_nm": {"ε1": -3.4, "ε2": 21}, "interband_ε2": {"0.5 eV": 21, "0.75 eV": 45, "1 eV": 30, "1.25 eV": 27, "1.5 eV": 18, "2 eV": 19, "3 eV": 8.7, "5 eV": 9.9}, "plasmonic_quality_−ε1/ε2_at_633_nm": 0.16, "colour_CIELAB": {"L*": 75, "a*": 2, "b*": 11, "C*": 11}, "sunlight_absorbed_by_an_opaque_piece_percent": 47, "daylight_through_a_10_nm_film_percent": 32, "width_of_hyperbolic_range_eV": 0.0, "absorption_of_a_small_sphere_in_water_um2_per_um3": {"400 to 700 nm": 20, "700 to 1350 nm": 5.5}, "mean_interband_ε2_from_800_to_2500_nm": 31}, "structure": {"cell": {"a": 4.31, "c": 7.833}, "sites": [["Y", "2g", 0, 0, 0.2484], ["Au", "1c", "1/3", "2/3", 0], ["Au", "1f", "2/3", "1/3", 0.5], ["Ge", "1d", "1/3", "2/3", 0.5], ["Si", "1e", "2/3", "1/3", 0]], "relaxed_in": "r²SCAN", "starting_structure": "a calculated one from the Open Quantum Materials Database"}, "ground_state": {"method": "r²SCAN", "program": "dft", "energy_above_hull_meV_per_atom": 18, "magnetic_order": "none"}, "notes_on_the_results": {"notes": ["The free electrons' plasma energy is 3.15 eV (3.3 across c and 2.9 along c). The plasmon is given for light polarised across c, where the crystal conducts best. That polarisation's ε₁ first rises through zero at 0.45 eV, but with an ε₂ of 31 that is too damped to count as a plasmon. The lowest zero that is sharp, or has little loss, is the plasmon at 14.23 eV.", "Up to 8 eV, the mean ε₂ of the transitions between bands has local peaks of 46 at 0.7 eV, 24 at 1.8 eV and 11 at 3.8 eV. For light polarised across c, the ε₂ of the transitions between bands is already over 1 at 0.3 eV, the lowest energy that is looked at, so no onset is given. A clear window, in which it stays under 1 just above the plasmon, is looked for only where the plasmon lies under 5 eV.", "At 633 nm, by axis, ε is −4.7 + 28i across c and −0.70 + 6.8i along c. Depending on the polarisation, it reflects 62% across c and 38% along c, a contrast of 24 points.", "Between 0.5 and 5 eV, a small sphere of it in water absorbs with its most prominent peak at 3.08 eV, where its cross-section for each volume is 27 μm² per μm³ and ε is 1.7 + 8.9i for the polarisation that absorbs most. By 5 eV that cross-section has risen further, to 47. The sphere's plasmon needs ε₁ near −3.5 and a small ε₂.", "From 4.88 eV to 6.00 eV, ε₁ is negative for one polarisation and positive for another, and that is the widest of several such stretches. But to count as hyperbolic it has to be larger in size than ε₂ in both, and no such range is 0.05 eV wide. Within that stretch it comes nearest at 5.76 eV, where ε is −4.1 + 8.5i across c and 1.0 + 6.3i along c."]}, "run_times": {"this_property": ["r²SCAN single point with independent-particle optics (6 atoms, 600 k-points, 87 bands, k·p interpolation between the k-points): 40 s on 4 vCPUs (AMD EPYC)."]}}